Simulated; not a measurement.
{"formula": "Ca8As5I", "space_group": "I-4", "property": "band gap", "method": {"name": "HSE06, without phonons or spin–orbit coupling, but for the values that name the coupling", "program": "dft", "known_error": "In our tests on 150 semiconductors to which it gave 1 to 4 eV, HSE06 missed the measured gap by 0.3 eV on average, and was up to about 1 eV too narrow in ionic ones."}, "notes": ["HSE06's band edges were sought on its k-mesh, at points where the ground state's bands lie at or near their edges, and where its own levels pointed to a narrower gap. So a place that symmetry doesn't fix is usually taken from those bands, and is only rough.", "The change that spin–orbit coupling makes to the gap is from HSE06 made self-consistent with it.", "In our tests on 16 gaps under 4 eV, HSE06 with the coupling was 0.2 eV narrower than measured on average, and it can be 1 eV narrower in an ionic crystal.", "Coordinates of k are in the reciprocal axes of the conventional cell."], "structure": {"cell": {"a": 9.034, "c": 8.933}, "sites": [["Ca", "8g", 0.0697, 0.3086, 0.9298], ["Ca", "8g", 0.0771, 0.1615, 0.3079], ["As", "2a", 0, 0, 0], ["As", "8g", 0.1342, 0.2479, 0.6191], ["I", "2c", 0, 0.5, 0.25]], "relaxed_in": "r²SCAN+rVV10", "starting_structure": "a calculated one from the Alexandria database"}, "values": {"band_gap_eV": 2.22, "gap_type": "indirect", "valence_top_at": "Γ", "conduction_bottom_at": "near k = (0.25, 0.7, 0.13)", "least_direct_gap_eV": 2.38, "least_direct_gap_at": "Γ", "band_gap_with_spin_orbit_eV": 2.12, "least_direct_gap_with_spin_orbit_eV": 2.28}, "ground_state": {"method": "r²SCAN+rVV10", "program": "dft", "energy_above_hull_meV_per_atom": 2, "band_gap_eV": 1.86, "band_gap_with_spin_orbit_eV": 1.77, "magnetic_order": "none"}, "run_times": {"this_property": ["HSE06 single point with band energies, 2 runs (14 atoms): 26 s (16 k-points, bands at 1 k-point) and 52 s (3×3×3 k-mesh, bands at 6 k-points) on 16 vCPUs (Intel Xeon).", "HSE06+SOC single point with band energies (14 atoms, 16 k-points, bands at 1 k-point): 2.1 min on 32 vCPUs (Intel Xeon).", "Together these used 87 vCPU-minutes."]}}